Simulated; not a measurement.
{"fragment": "Ni(CH3CH(CH3)NC(CH3)NC(CH3)CH3)", "formula": "NiC8H16N2", "face": "NiAl(100)", "about": "Part of a network of reactions for the thermal atomic layer deposition of NiAl on itself. The slab was cut from the crystal at rev-vdW-DF2's lattice (a = 2.881 Å), and is 8.6 Å thick, with its lowest 57% of atoms held and Al outermost. In rev-vdW-DF2 its surface energy is 26% above that of the lowest face that was tried, (110), at chemical potentials midway between those of the film's equilibria with its two neighbouring solids. In rev-vdW-DF2's tests of this slab with Cl, CO and an adatom, a finer k-mesh than the energies' moved an energy of adsorption by up to 0.02 eV (1.4%), a wider cell (where the site was the same) by 0.007 eV (0.4%), and more held layers by 0.03 eV (1.9%), where the percentages are of those energies' mean size.", "method": "Plane-wave PAW DFT. rev-vdW-DF2 made the structures and vibrations, from starts that learned potentials proposed, and r²SCAN+rVV10, optB88-vdW and RPBE are single points on those structures. optB88-vdW is close kin to rev-vdW-DF2, so their agreement shows little, and RPBE has no dispersion, so it binds large fragments too weakly. A star marks what is adsorbed. Each fragment is alone in its cell on a clean face, where a film that grows is crowded and rough. Energies are electronic, with no zero-point energy unless they say so. The slab is Al72Ni54, with its lowest 72 atoms held, in a cell of 1.49 nm² by 27.5 Å, with a dipole correction. Its k-mesh is 2×2 shifted for structures and 3×3 shifted for energies, which are extrapolated from a Gaussian smearing of 0.2 eV. Each energy had a search for lower electronic states. rev-vdW-DF2's also tested for a magnet, and the other methods have spin only where it found one. Free molecules and solids were relaxed in rev-vdW-DF2 too, in cells and meshes of their own, and each method has one cutoff for them and the slab. Atoms count as bonded within 1.22 times the sum of their covalent radii plus 0.1 Å, and hollows of different stacking aren't told apart. Wavenumbers are with the slab held still, so by the reduced mass the stretch of a bond to one of its atoms is too low, by up to about half where that atom is much the lighter.", "search": "The learned potential PET-MAD relaxed 112 starts, which were made by docking it at random sites. It then tried 96 changes to the lowest. Another learned potential relaxed 144 more starts. DFT relaxed 4 of the proposed structures.", "known_errors": ["Against 9 binding energies of H, O and small molecules on Ru, Rh and Ir, derived from measurements, the mean absolute error was 0.33 eV (29% of the mean size) in rev-vdW-DF2, 0.49 (43%) in r²SCAN+rVV10, 0.33 (29%) in optB88-vdW and 0.29 (25%) in RPBE. In rev-vdW-DF2, all of them were too strong. RPBE's error is mostly that of NH₃ and two alkanes, which it binds too weakly or not at all. In rev-vdW-DF2, 7 differences between them of over 0.2 eV (0.61 on average) were 25% off, and 100% had the right sign. So rev-vdW-DF2 missed our pass mark (0.2 eV and 25%, with differences under 50% off and 85% right in sign). Trends between faces are barely tested. No measured case had a halogen, a precursor or a large ligand, or was on Mo or a compound.", "In all 26 whole reactions that were checked against tabulated enthalpies (of metal halides, carbonyls and RuO₄), all four methods put the way from the gaseous precursor to the film too far uphill, by a mean 1.6 to 1.9 eV a molecule (47% to 57% of the mean size). Their spread doesn't show this error, and how it's shared among the steps is unknown.", "A random 75 early fragments were searched again, about three times as hard and from another seed. In rev-vdW-DF2 that found a state over 0.1 eV lower (3% of a mean formation energy) in 6 of them, by at most 0.8 eV. The larger ones among them had had about 50 to 65 starts on PET-MAD, where later ones have 112."], "first_starts_that_became_something_else_on_PET-MAD": {"Ni(CH3CH(CH3)NCCH3)(CH3C(CH3)N)*": 2, "Ni* + CH3CH(CH3)NC(CH3)NC(CH3)CH3*": 1}, "formation_energy_eV": {"reaction": "Ni(solid) + 8 CH4(g) + 2 NH3(g) → Ni(CH3CH(CH3)NC(CH3)NC(CH3)CH3)* + 11 H2(g)", "rev-vdW-DF2": 4.39, "r²SCAN+rVV10": 5.32, "optB88-vdW": 4.11, "RPBE": 7.41, "range": "3.30 eV, 62% of their mean size (1.21 eV without RPBE)", "signs": "agree"}, "in_rev-vdW-DF2": {"bonded": "Ni to 4 Al and 1 Ni; C to 1 Al; N to 1 Al", "bonds_to_the_slab_Å": {"Ni1–Al(s)": [2.34, 2.35, 2.4, 2.42], "Ni1–Ni(s)": [2.65], "C6–Al(s)": [2.08], "N11–Al(s)": [1.95]}, "own_bonds_Å": {"C2–C6": 1.54, "C6–C7": 1.53, "C6–N11": 1.5, "N11–C12": 1.35, "C12–C13": 1.51, "Ni1–N17": 1.89, "C12–N17": 1.33, "N17–C18": 1.48, "C18–C20": 1.53, "C18–C24": 1.53}, "bader_charge_e": -2.75, "bader_charges_e": {"Ni1": -1.31, "C2": -0.01, "C6": -0.24, "C7": 0.01, "N11": -1.34, "C12": 0.99, "C13": 0.02, "N17": -1.11, "C18": 0.35, "C20": 0.01, "C24": 0.02}, "work_function_eV": {"clean": 4.24, "with_it": 3.59}, "d_band_centre_of_the_bonded_atoms_when_clean_eV": -1.97, "largest_move_of_a_slab_atom_Å": 0.26, "poses_and_their_eV_above_it_on_the_structures_mesh": [["Ni to 4 Al and 1 Ni; C to 1 Al; N to 1 Al", 0.0], ["Ni to 4 Al; C to 1 Al; N to 2 Al", 0.1], ["Ni to 4 Al and 1 Ni; C to 1 Al; N to 1 Al (×2)", 0.1]], "structure_Å": "Ni1 0.00 0.00 1.25; C2 -5.21 1.03 2.68; H3 -5.45 0.03 2.26; H4 -6.04 1.71 2.43; H5 -5.24 0.91 3.78; C6 -3.88 1.56 2.12; C7 -3.44 2.80 2.91; H8 -4.18 3.61 2.80; H9 -3.33 2.61 3.99; H10 -2.47 3.18 2.54; N11 -2.79 0.54 2.05; C12 -2.07 0.15 3.12; C13 -2.65 0.14 4.52; H14 -2.68 -0.90 4.90; H15 -3.66 0.53 4.54; H16 -2.03 0.72 5.21; N17 -0.81 -0.26 2.93; C18 -0.08 -0.98 3.99; H19 -0.43 -0.62 4.98; C20 1.41 -0.69 3.91; H21 1.95 -1.18 4.73; H22 1.61 0.40 3.96; H23 1.82 -1.06 2.96; C24 -0.36 -2.48 3.90; H25 -1.44 -2.70 3.94; H26 0.04 -2.88 2.96; H27 0.13 -3.02 4.73; Ni(s) -0.12 0.06 -1.40; Al(s) -2.17 0.12 0.24; Al(s) -0.04 2.10 0.05; Al(s) 1.97 0.09 -0.03; Al(s) -0.04 -1.98 0.01; Al(s) -4.17 2.10 0.13"}, "run_times": ["a search for a fragment's poses with the learned potential PET-MAD (153 atoms): 1,385 s on 16 vCPUs (AMD EPYC).", "relaxations with a learned potential, and not DFT (153 atoms): 30 s on one shared H100.", "rev-vdW-DF2 relaxation of a slab, 5 runs (126 to 153 atoms): 69 to 1,290 s each on 16 vCPUs (AMD EPYC, Intel Xeon).", "rev-vdW-DF2 single point on a slab, with a search for lower electronic states, 3 runs (126 to 153 atoms): 41 to 721 s each on 16 vCPUs (AMD EPYC).", "r²SCAN+rVV10 single point on a slab, with a search for lower electronic states, 2 runs (126 to 153 atoms): 311 to 922 s each on 16 vCPUs (Intel Xeon).", "optB88-vdW single point on a slab, with a search for lower electronic states, 2 runs (126 to 153 atoms): 134 to 259 s each on 16 vCPUs (AMD EPYC, Intel Xeon).", "RPBE single point on a slab, with a search for lower electronic states, 2 runs (126 to 153 atoms): 196 to 221 s each on 16 vCPUs (Intel Xeon).", "rev-vdW-DF2 force constants of an adsorbate by finite differences in the DFT code, 5 runs (153 atoms): 1,252 to 3,096 s each on 16 vCPUs (AMD EPYC, Intel Xeon)."]}